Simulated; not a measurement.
{"formula": "(AsCl4)(AsF6)", "space_group": "P4/n", "property": "band gap under pressure", "method": {"name": "r²SCAN+rVV10, from cells of slightly less and more volume with the shape and atoms relaxed, at 0 K", "program": "dft", "known_error": "In our tests of r²SCAN on nine mostly stiff crystals without moments, the gap's dE/d ln V was on average 1.0 eV from the measured one and its dE/dP 7 meV per GPa, though a soft crystal's error per GPa can be many times that."}, "notes": ["Its molecules, chains or layers are only weakly bound to one another, so the modulus, and any slope per GPa, is rough.", "The remaining notes are on the crystal's structure and ground state.", "In a crystal of molecules, the gap in r²SCAN+rVV10 was typically 35 to 45% narrower than by G₀W₀ in our tests."], "caution": "Some of these results are doubtful; see the notes after them.", "structure": {"origin_choice": 2, "cell": {"a": 8.537, "c": 6.118}, "sites": [["As", "2a", 0.25, 0.75, 0], ["As", "2c", 0.25, 0.25, 0.3168], ["Cl", "8g", 0.059, 0.7063, 0.2001], ["F", "2c", 0.25, 0.25, 0.0354], ["F", "2c", 0.25, 0.25, 0.6024], ["F", "8g", 0.0593, 0.3233, 0.3193]], "relaxed_in": "r²SCAN+rVV10", "starting_structure": "a measured one from the Crystallography Open Database"}, "values": {"gap_slope_with_pressure_meV_per_GPa": 31.0, "gap_slope_with_log_volume_eV": -0.51, "least_direct_gap_slope_with_log_volume_eV": -0.67, "hydrostatic_bulk_modulus_GPa": 16.4}, "ground_state": {"method": "r²SCAN+rVV10", "program": "dft", "energy_above_hull_meV_per_atom": 0, "band_gap_eV": 3.66, "magnetic_order": "none"}, "notes_on_the_results": {"notes": ["With 2% less and more volume (steps of 0.02 in ln V), and the shape and atoms relaxed, the pressure changes by +0.35 and −0.30 GPa, which is a bulk modulus of 16.4 GPa. Each 1% of volume changes a by 0.35% and c by 0.29%.", "The r²SCAN+rVV10 gap changes by +10 meV when squeezed and by −10 meV when stretched, so dE/d ln V is −0.51 eV and dE/dP is 31.0 meV per GPa.", "The least direct gap changes by +13 meV when squeezed and by −14 meV when stretched, so its dE/d ln V is −0.67 eV and its dE/dP is 40.7 meV per GPa.", "A slope of under 1 eV in the volume is within the method's error, so even its sign is unsure.", "The remaining notes are on the crystal's structure and ground state.", "Its volume ends 7% smaller than in the measured structure from which it began. The calculation leaves out thermal and zero-point expansion."]}, "run_times": {"this_property": ["r²SCAN+rVV10 relaxation in a fixed cell, 5 runs (24 atoms, 90 k-points): from 12 s (1 step) to 40 s (6 steps) on 16 vCPUs (Intel Xeon), summing to 1.8 min.", "r²SCAN+rVV10 single point with band energies, 3 runs (24 atoms, 24 k-points, bands at 33 k-points): 11 to 21 s each on 16 vCPUs (Intel Xeon), summing to 51 s.", "Together these used 42 vCPU-minutes."]}}